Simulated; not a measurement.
{"formula": "TiTa2Nb", "space_group": "Fm-3m", "property": "Bader charges", "method": {"name": "r²SCAN, with Bader's analysis of the density", "program": "our DFT code", "known_error": "In our tests on over 100 crystals, our DFT code's and VASP's mean charges of an element differed by 0.01 e in the median, and by about 0.3 e at most, in perchlorates, where our DFT code's match a calculation with all the electrons."}, "notes": ["A Bader charge is not an oxidation state: in a salt it's usually smaller, and in an alloy it also counts how the atoms share the space.", "Our own script averages the atoms' charges, and gives any maximum of the density on a bond between two like atoms of a non-metal or metalloid to those atoms.", "Electrons between the atoms, as in an electride, count as an atom's unless the density has a maximum there.", "The values leave out spin–orbit coupling.", "The remaining notes are on the crystal's structure and ground state.", "r²SCAN can give a metal moments that are too large, or that the real one lacks, and can choose the wrong order."], "structure": {"cell": {"a": 6.586}, "sites": [["Ti", "4a", 0, 0, 0], ["Ta", "8c", 0.25, 0.25, 0.25], ["Nb", "4b", 0.5, 0.5, 0.5]], "relaxed_in": "r²SCAN", "starting_structure": "a calculated one from the Alexandria database"}, "values": {"mean_charges_e": {"Ti": 0.99, "Ta": -0.42, "Nb": -0.16}, "mean_basin_volumes_Å3": {"Ti": 11.4, "Ta": 20.8, "Nb": 18.3}}, "ground_state": {"method": "r²SCAN", "program": "our DFT code", "energy_above_hull_meV_per_atom": 61, "magnetic_order": "ferromagnetic"}, "run_times": {"this_property": ["Our DFT code, r²SCAN single point with Bader charges (4 atoms, 16×16×16 k-mesh, spin-polarised): 61 s on 4 vCPUs (Intel Xeon)."]}}